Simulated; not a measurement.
{"formula": "HfTa2Se6", "space_group": "C2/m", "property": "one free layer's structure and bands, and the energy to peel it off the crystal", "method": {"name": "r²SCAN+rVV10", "program": "dft", "known_error": "In our tests its exfoliation energies lay within the wide scatter of measurements for three crystals and 35% under the one measurement for a fourth, and of gapless layers only graphene has been compared, whose work function it put 0.3 eV too low."}, "notes": ["The layer's values leave out spin–orbit coupling.", "The shortest contact between the crystal's layers is Se–Se.", "The layer was relaxed with about 14 Å of vacuum between its images, keeping its symmetry, and wasn't tested for distortions or unstable vibrations. Its cell is converged to about 0.3% by its stress, with any steps made between relaxations in fixed cells.", "The space group and the ground state are the bulk crystal's, as are the sizes of the errors in the later notes, though their warnings about the method hold for the layer too."], "caution": "Some of these results are doubtful; see the notes after them.", "structure": {"free_layer": {"layer_group_in_its_standard_setting": "c2/m11", "cell": {"a": 3.566, "b": 9.459, "gamma": 100.86}, "columns": ["element", "x", "y", "height_Å"], "atoms": [["Hf", 0.0, 0.0, 0.0], ["Ta", 0.6724, 0.3449, -0.004], ["Ta", 0.3276, 0.6551, 0.004], ["Se", 0.2216, 0.4432, -1.653], ["Se", 0.5591, 0.1181, -1.604], ["Se", 0.8846, 0.7692, -1.578], ["Se", 0.1154, 0.2308, 1.578], ["Se", 0.4409, 0.8819, 1.604], ["Se", 0.7784, 0.5568, 1.653]], "relaxed_in": "r²SCAN+rVV10"}, "bulk_crystal": {"cell": {"a": 13.954, "b": 3.566, "c": 8.814, "beta": 109.02}, "sites": [["Hf", "2a", 0, 0, 0], ["Ta", "4i", 0.3271, 0, 0.6555], ["Se", "4i", 0.0311, 0, 0.3143], ["Se", "4i", 0.3105, 0, 0.3565], ["Se", "4i", 0.3554, 0, 0.9669]], "relaxed_in": "r²SCAN+rVV10", "starting_structure": "a calculated one, made by putting other elements into a structure from the Materials Project or the Crystallography Open Database and relaxing it with the learned potential PET-OMat"}}, "values": {"exfoliation_energy_meV_per_Å2": 22.6, "exfoliation_energy_meV_per_atom": 83, "exfoliation_energy_from_a_better_stacking_meV_per_Å2": 23.1, "layer_band_gap_eV": 0.0, "layer_states_at_fermi_level_per_eV_per_atom": 0.52, "layer_work_function_eV": 5.02, "layer_magnetic_order": "none", "layer_thickness_between_outermost_nuclei_Å": 3.31, "layer_strain_when_freed_percent": 0.0, "layer_spacing_in_the_crystal_Å": 6.26, "shortest_contact_between_layers_Å": 3.65}, "ground_state": {"method": "r²SCAN+rVV10", "program": "dft", "energy_above_hull_meV_per_atom": 41, "magnetic_order": "none"}, "notes_on_the_results": {"notes": ["By an estimate from runs of rigid layers, the crystal would gain 0.4 meV/Å² by sliding its layers to another stacking."]}, "run_times": {"this_property": ["r²SCAN+rVV10 single point, 13 runs (9 atoms): from 17 s (96 k-points, cell with vacuum) to 46 s (1,056 k-points) on 16 vCPUs (AMD EPYC), summing to 7.4 min.", "r²SCAN+rVV10 relaxation in a fixed cell, 3 runs (9 atoms, 96 k-points, cell with vacuum): from 18 s (4 steps) to 21 s (5 steps) on 16 vCPUs (AMD EPYC), summing to 58 s.", "r²SCAN+rVV10 single point with band energies (9 atoms, 96 k-points, bands at 114 k-points, cell with vacuum): 29 s on 16 vCPUs (AMD EPYC).", "Together these used 2.4 vCPU-hours."]}}